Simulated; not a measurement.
{"formula": "SrYMnS4", "space_group": "P-1", "property": "magnetic ground state among collinear orders", "method": {"name": "r²SCAN", "program": "dft", "known_error": "On insulators without a U in our tests, it told rightly whether a magnet has a net moment or is an antiferromagnet in 124 of 135, missed measured ordered moments by 0.4 μB on average, and gave an order to 9 of 22 that really have none. Its competing phases and elements may have used any of our builds. Put on one zero, their energies agreed within 0.13 meV per atom in nine of ten, but about one magnetic run in fifty ended in another state."}, "notes": ["The moments are spins alone, and a site's is that within a sphere whose radius is about 0.4 of its atom's shortest bond.", "A label such as S2 counts that element's sites, in the structure's order."], "caution": "Some of these results are doubtful; see the notes after them.", "values": {"magnetic_order": "antiferromagnetic", "kind_of_order_is_decided_in_this_method": true, "net_moment_μB_per_formula_unit": 0.0, "site_moments_μB": {"Mn": [3.55, -3.55], "S2": [0.04, -0.04], "S3": [0.07, -0.07], "S1": [0.07, -0.07], "S4": [0.04, -0.04]}, "list_of_orders": [{"order": "the ground state's order (spins opposed in all of the Mn–Mn pairs at 3.44 Å, none at 6.01 Å, none at 6.21 Å and all at 6.34 Å)", "energy_meV_per_magnetic_atom": -34}, {"order": "spins opposed in all of the Mn–Mn pairs at 3.44 Å, none at 6.01 Å, none at 6.21 Å and none at 6.34 Å", "energy_meV_per_magnetic_atom": -34}, {"order": "spins opposed in all of the Mn–Mn pairs at 3.44 Å, all at 6.01 Å, none at 6.21 Å and none at 6.34 Å", "energy_meV_per_magnetic_atom": -33}, {"order": "spins opposed in all of the Mn–Mn pairs at 3.44 Å, all at 6.01 Å, none at 6.21 Å and all at 6.34 Å", "energy_meV_per_magnetic_atom": -33}, {"order": "parallel spins", "energy_meV_per_magnetic_atom": 0}]}, "structure": {"cell": {"a": 6.457, "b": 6.79, "c": 7.985, "alpha": 105.35, "beta": 91.57, "gamma": 103.15}, "sites": [["Sr", "2i", 0.2034, 0.2751, 0.4492], ["Y", "2i", 0.1873, 0.2795, 0.9419], ["Mn", "2i", 0.3562, 0.798, 0.8299], ["S", "2i", 0.0323, 0.5399, 0.7789], ["S", "2i", 0.2325, 0.9784, 0.6526], ["S", "2i", 0.2703, 0.9848, 0.1116], ["S", "2i", 0.494, 0.4927, 0.2176]], "relaxed_in": "r²SCAN", "starting_structure": "a calculated one from the Alexandria database"}, "ground_state": {"method": "r²SCAN", "program": "dft", "energy_above_hull_meV_per_atom": 86}, "notes_on_the_results": {"notes": ["By their coarse meshes of k-points, the list's energies can be several meV off.", "The crystal's relaxation began in space group P2_1/m with 14 atoms in the primitive cell, and didn't keep that symmetry.", "Spins are opposed in all of the Mn–Mn pairs at 3.44 Å. The spins form alternating (111) layers, 3.2 Å apart.", "This is the lowest state found from 27 collinear starts. The list's distances and energies, per Mn, are from rougher runs with fewer k-points, on one structure close to the final one. With the two compared states relaxed and with the full k-points, this state lies 32 meV per Mn below parallel spins. The list leaves out further states.", "Parallel spins end 198 meV per Mn lower from a later start than from their first one, which may come from another structure, other moments or another filling of the orbitals.", "Without a U, the gap in r²SCAN of a compound with moments on an open d shell can be several times too narrow."]}}